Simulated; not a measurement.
{"formula": "Sc(H2PO4)3", "space_group": "R3c", "property": "lattice thermal conductivity", "of": {"temperature_K": 600}, "method": {"name": "the phonons' Boltzmann equation with three-phonon, four-phonon and isotope scattering, and wave-like tunnelling between branches, on forces from r²SCAN", "program": "The DFT code, phono3py 4.13 and FourPhonon 1.3, with our own scripts for the force constants", "known_error": "In our tests near 300 K, some in PBEsol, crystals that were too anharmonic for this method or had imaginary modes came out at 0.3 to 4 times the measured value."}, "notes": ["The crystal is taken as perfectly ordered, and any mixing of its elements on one kind of site, as in a solid solution, would usually lower the conductivity, and greatly if their masses differ widely.", "An element's sites are numbered in the order in which the structure lists them.", "Wavevectors q are in the reciprocal axes of the conventional cell.", "The remaining notes are on the crystal's structure and ground state.", "The gap in r²SCAN is typically 20 to 30% too narrow, by our tests."], "caution": "Some of these results are doubtful; see the notes after them.", "structure": {"cell": {"a": 8.3, "c": 26.02}, "sites": [["Sc", "6a", 0, 0, -0.0006], ["H", "18b", -0.0162, 0.4967, 0.019], ["H", "18b", 0.0526, 0.2615, 0.7622], ["P", "18b", 0.0105, 0.3314, 0.5836], ["O", "18b", 0.0327, 0.5022, 0.9498], ["O", "18b", 0.0541, 0.2285, 0.544], ["O", "18b", 0.1604, 0.4371, 0.622], ["O", "18b", 0.1798, 0.3813, 0.8889]], "relaxed_in": "r²SCAN", "starting_structure": "a calculated one from the Materials Project"}, "values": {"conductivity_W_per_m_K": null}, "ground_state": {"method": "r²SCAN", "program": "dft", "energy_above_hull_meV_per_atom": 0, "magnetic_order": "none"}, "notes_on_the_results": {"notes": ["The conductivity isn't settled, since at 600 K the calculated widths of its phonons are on average 63.4% of their frequencies, counting none as over 100%, and we trust this perturbation theory only up to 8%. Without four-phonon scattering, whose calculated rates are unsure once they are so high, the mean width would be 8.9%. The fitted force constants give no imaginary phonon.", "The solution itself came to 2.19 W/(m K), as a mean over directions. That and the figures below may be far off, and count as no values. In our tests, crystals that were too anharmonic mostly came out at 0.4 to 0.9 times their measured conductivities, but CuI at 4 times. The force constants were fitted to the forces in 48 randomly displaced supercells, with Born charges found by perturbation theory with r²SCAN.", "By direction, the solution came to 1.71 W/(m K) in the plane of a and b, and 3.15 along c.", "The heat capacity is 2.66 MJ/(m³ K). In displacements as large as classical thermal motion's, the cubic forces are 20% of the harmonic ones. The strongest bonds set that figure, which says little of a loosely held atom. Over all the modes, most of which carry little heat, the phonons' widths are on average 63.4% of their frequencies, and would be 8.9% without four-phonon scattering. Four-phonon collisions make 64% of the scattering of those that carry the heat.", "Half of the heat is carried by phonons below 185 cm⁻¹, and nine tenths below 295, in a spectrum that reaches 3502 and whose widest gap runs from 1368 to 3383. Half is carried by free paths of over 0.21 nm, in modes that hold 2.3% of the heat capacity. Half is carried by phonons that are faster than 2.4 km/s, and half by those that live longer than 0.09 ps. These medians follow whichever modes still carry the heat, so more scattering can raise them.", "By frequency, in steps of 100 cm⁻¹ from zero, the shares of the heat are 33, 18, 39, 4, 1 and 0%, with 5% above 600. By branch, counted from the lowest at each wavevector, the first 6 carry 7, 13, 2, 2, 1 and 0%, and the other 126 together 73%.", "These are the 8 modes with the largest shares of the heat on this mesh of 75 wavevectors, each with its number of equivalent wavevectors, its frequency, speed and lifetime, and their joint share: branch 2 at q = (1/5, 0, 0), ×6, 35 cm⁻¹, 3.0 km/s, 0.68 ps, 11.2%; branch 1 at q = (1/5, 0, 0), ×6, 27 cm⁻¹, 2.8 km/s, 0.38 ps, 5.6%; branch 34 at q = (0, 1/5, 1), ×6, 230 cm⁻¹, 4.4 km/s, 0.15 ps, 4.0%; branch 35 at q = (1/5, 1/5, 1), ×12, 245 cm⁻¹, 3.7 km/s, 0.08 ps, 3.0%; branch 36 at q = (2/5, 0, 1), ×6, 250 cm⁻¹, 3.7 km/s, 0.15 ps, 2.8%; branch 35 at q = (2/5, 1/5, 0), ×12, 240 cm⁻¹, 3.4 km/s, 0.09 ps, 2.8%; branch 34 at q = (1/5, 1/5, 1), ×12, 232 cm⁻¹, 3.1 km/s, 0.08 ps, 2.3%; branch 36 at q = (2/5, 1/5, 0), ×12, 257 cm⁻¹, 2.8 km/s, 0.09 ps, 1.9%. The modes nearest Γ also stand for the longer waves that the mesh misses, so their shares, and those of the lowest frequencies, depend on the mesh. The four-phonon rates are sampled at random, so the lifetime and share of a mode that is scattered mostly that way can be far off.", "It would be 9% higher without four-phonon scattering, the same with one isotope of each element, and the same by relaxation times. Tunnelling between modes gives 98% of it, or 2.1 W/(m K), which is left out of the shares of the heat above. In grains of 100 nm, whose walls scatter every phonon, it is 2.19 W/(m K), or 100% as much. That includes 2.1 W/(m K) of tunnelling, which was calculated again with the walls' scattering added to the modes' widths. Of the heat in those grains, tunnelling aside, half is carried below 185 cm⁻¹ and nine tenths below 296, and the lowest three branches carry 23%. With tunnelling, the conductivity within such a grain is 1.71 W/(m K) along a, 1.71 along b and 3.15 along c. Tunnelling isn't calculated again for the mean values without four-phonon scattering and with one isotope of each element, but is held at 2.1 W/(m K).", "By the fitted force constants, the lowest optical mode at Γ is 49 cm⁻¹, with 75% of its kinetic energy on O (32% on O1 and 21% on O4) and 18% on P; and the lowest mode of the waves that double the cell, at q = (0, 1/2, 1), is 28 cm⁻¹, with 80% of its kinetic energy on O (24% on O3 and 24% on O2) and 18% on P. Under 40 cm⁻¹ the fit can be off by tens of cm⁻¹, and can hide a weak instability. A mode can be low because its atoms are heavy, so these shares needn't show which atom is held most loosely.", "At 600 K its phonons are strongly damped. Heat then also shifts their frequencies, which is left out, and can change the value by a third or more. The widths and the four-phonon share may be too high, and the conductivity too low, since the crystal has stiff bonds, with phonons up to 3502 cm⁻¹, and where such bonds swing, as in a molecular ion, this method can overstate four-phonon scattering. Hydrogen's zero-point motion is large, and its effect on the force constants is left out. In our test, r²SCAN gave LiH 1.5 times its measured conductivity, and NaH 3 times a pressed pellet's.", "A separate calculation of its harmonic spectrum, by frozen waves, found no imaginary mode at its own wavevectors."]}, "run_times": {"this_property": ["Drawing of randomly displaced supercells: 5 s on 4 vCPUs (AMD EPYC).", "r²SCAN single point, 52 runs: from 8 s (132 atoms, 4 k-points) to 35 s (220 atoms, 4 k-points) on 16 vCPUs (AMD EPYC), summing to 15 min.", "r²SCAN DFPT permittivity and Born charges with their ground state (44 atoms, 25 k-points, further k-points of its own for the field's response): 26 s on 16 vCPUs (AMD EPYC).", "phono3py and FourPhonon, phonon Boltzmann transport with three-phonon scattering and randomly sampled four-phonon processes, after a fit of force constants to given forces (44 atoms, 75 three-phonon q-points): 8.2 min on 16 vCPUs (AMD EPYC).", "Together these used 6.3 vCPU-hours."]}}